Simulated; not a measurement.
{"formula": "ScIn2F5", "space_group": "C2/c", "property": "band gap", "method": {"name": "HSE06, without phonons or spin–orbit coupling, but for the values that name the coupling", "program": "dft", "known_error": "In our tests on 31 oxides and halides of Zn, Cd, Ga, In, Ge, Sn or Sb, HSE06's gap was nearly always narrower than the measured one, by 0.55 eV on average."}, "notes": ["HSE06's band edges were sought on its k-mesh, at points where the ground state's bands lie at or near their edges, and where its own levels pointed to a narrower gap. So a place that symmetry doesn't fix is usually taken from those bands, and is only rough.", "Coordinates of k are in the reciprocal axes of the conventional cell."], "structure": {"cell": {"a": 14.3, "b": 5.981, "c": 8.263, "beta": 124.32}, "sites": [["Sc", "4a", 0, 0, 0], ["In", "8f", 0.1914, 0.4986, 0.3573], ["F", "4e", 0, 0.0135, 0.25], ["F", "8f", 0.0907, 0.2813, 0.0781], ["F", "8f", 0.1464, 0.1755, 0.6461]], "relaxed_in": "r²SCAN", "starting_structure": "a calculated one from the Alexandria database"}, "values": {"band_gap_eV": 2.76, "gap_type": "indirect", "valence_top_at": "Γ", "conduction_bottom_at": "near k = (1, 0.24, 0)", "least_direct_gap_eV": 3.18, "least_direct_gap_at": "near k = (1, 0.2, 0)", "band_gap_with_spin_orbit_eV": 2.74}, "ground_state": {"method": "r²SCAN", "program": "dft", "energy_above_hull_meV_per_atom": 55, "band_gap_eV": 2.3, "magnetic_order": "none"}, "notes_on_the_results": {"notes": ["The gap with spin–orbit coupling is HSE06's, less the 0.02 eV that the coupling takes from the gap in r²SCAN on this structure."]}, "run_times": {"this_property": ["HSE06 single point with band energies (16 atoms, 36 k-points, bands at 4 k-points): 29 s on 16 vCPUs (AMD EPYC).", "r²SCAN+SOC single point with band energies (16 atoms, 36 k-points, with a search for the band edges over many further k-points): 16 s on 16 vCPUs (AMD EPYC).", "Together these used 12 vCPU-minutes.", "Of these, the runs added for a study of the band edges with spin–orbit coupling (methods run: r²SCAN+SOC) used 4.3 vCPU-minutes.", "A calculation may also rest on runs that weren't added for it."]}}